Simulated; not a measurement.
{"formula": "Eu2CdAs2", "space_group": "Cmc2_1", "property": "magnetic moments under pressure", "method": {"name": "r²SCAN+rVV10, from cells of slightly less and more volume with the shape and atoms relaxed, at 0 K", "program": "dft", "known_error": "In our tests of r²SCAN on three strongly magnetic metals, the net moment's fall with pressure was within 12% of the measured one in two of them, but three times too small in YFe₂, and in 29 crystals whose d ln m/d ln V was 1 or more, another meta-GGA found no magnetic order in half, and typically differed by a factor of two in the rest."}, "notes": ["The remaining notes are on the crystal's structure and ground state.", "r²SCAN can make the volume of a compound of divalent Eu 5% too small."], "caution": "The crystal's structure or ground state is in some doubt; see the notes after the results.", "values": {"log_moment_slope_with_log_volume": -0.01, "hydrostatic_bulk_modulus_GPa": 43.7}, "structure": {"cell": {"a": 4.386, "b": 16.641, "c": 7.298}, "sites": [["Eu", "4a", 0, 0.0332, 0], ["Eu", "4a", 0, 0.2008, 0.341], ["Cd", "4a", 0, 0.4016, 0.1616], ["As", "4a", 0, 0.1787, 0.7628], ["As", "4a", 0, 0.4361, 0.7906]], "relaxed_in": "r²SCAN+rVV10", "starting_structure": "a measured one from the Crystallography Open Database"}, "ground_state": {"method": "r²SCAN+rVV10", "program": "dft", "energy_above_hull_meV_per_atom": 0, "magnetic_order": "ferromagnetic"}, "notes_on_the_results": {"notes": ["With 2% less and more volume (steps of 0.02 in ln V), and the shape and atoms relaxed, in the same magnetic order, the pressure changes by +0.89 and −0.86 GPa, which is a bulk modulus of 43.7 GPa. Each 1% of volume changes a by 0.14%, b by 0.20% and c by 0.67%.", "The integral of the spin density's size, which is 2.86 μB per atom, changes by +0.01% when squeezed and by −0.01% when stretched, so d ln m/d ln V is −0.01. The net moment doesn't change.", "The remaining notes are on the crystal's structure and ground state.", "Its volume ends 5% smaller than in the measured structure from which it began, which is beyond the usual error.", "r²SCAN puts europium's filled 4f states too high, which often closes a gap, and then makes its magnetic order unreliable. In that functional the crystal's electrons nearly fill whole bands, so the real one may well be a semiconductor.", "r²SCAN+rVV10 can choose the wrong magnetic order in a metal."]}, "run_times": {"this_property": ["r²SCAN+rVV10 relaxation in a fixed cell, 8 runs (10 atoms, 360 k-points, spin-polarised): from 51 s (1 step) to 3.5 min (4 steps) on 16 vCPUs (Intel Xeon), summing to 19 min."]}}